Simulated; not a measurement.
{"formula": "Li4TeO5", "space_group": "P-1", "property": "spin–orbit splittings at the band edges", "method": {"name": "r²SCAN with spin–orbit coupling", "program": "dft", "known_error": "In our tests on 11 semiconductors with no atom heavier than tellurium, r²SCAN's split-off energies were typically 5% under the measured ones (in Carrier and Wei, arXiv:cond-mat/0403409), while its gaps are usually too narrow, and its spin splittings have had only one test against measurement (Sakano et al., arXiv:1205.3005)."}, "notes": ["The bands, and so the gap, were made self-consistent with spin–orbit coupling, with no atom moved.", "The crystal has an inversion, which with time reversal keeps every level twofold, so no band's spins are split.", "Coordinates of k are in the reciprocal axes of the conventional cell.", "The remaining notes are on the crystal's structure and ground state.", "The gap in r²SCAN is typically 20 to 30% too narrow, by our tests."], "structure": {"cell": {"a": 5.1, "b": 5.162, "c": 7.749, "alpha": 107.7, "beta": 101.99, "gamma": 101.72}, "sites": [["Li", "1a", 0, 0, 0], ["Li", "1f", 0.5, 0, 0.5], ["Li", "2i", 0.0739, 0.196, 0.6813], ["Li", "2i", 0.2043, 0.3861, 0.3961], ["Li", "2i", 0.271, 0.6058, 0.1127], ["Te", "2i", 0.3911, 0.7893, 0.788], ["O", "2i", 0.0755, 0.6101, 0.847], ["O", "2i", 0.1636, 0.817, 0.5725], ["O", "2i", 0.2812, 0.0097, 0.2494], ["O", "2i", 0.3677, 0.1688, 0.9561], ["O", "2i", 0.449, 0.4384, 0.6694]], "relaxed_in": "r²SCAN", "starting_structure": "a measured one from the Crystallography Open Database"}, "values": {"r²SCAN_gap_without_the_coupling_eV": 3.75, "r²SCAN_gap_with_the_coupling_eV": 3.76, "valence_top_at": "near k = (0.31, 0.21, −0.1)", "conduction_bottom_at": "Γ", "valence_spin_splitting_meV": 0, "valence_spin_splitting_coefficient_α_eV_Å": 0, "conduction_spin_splitting_meV": 0, "conduction_spin_splitting_coefficient_α_eV_Å": 0}, "ground_state": {"method": "r²SCAN", "program": "dft", "energy_above_hull_meV_per_atom": 0, "magnetic_order": "none"}, "notes_on_the_results": {"notes": ["Without the coupling, neither edge is a threefold level that lies clear of the other bands, so no split-off energy is given."]}, "run_times": {"this_property": ["r²SCAN+SOC single point with band energies (20 atoms, 60 k-points, with a search for the band edges over many further k-points): 16 s on 16 vCPUs (AMD EPYC)."]}}